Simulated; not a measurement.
{"formula": "TlGdZnS3", "space_group": "Cmcm", "property": "effective masses", "method": {"name": "r²SCAN+rVV10 without spin–orbit coupling or phonons, as the bare bands' conductivity masses, averaged over each edge's carriers at 300 K", "program": "The DFT code and BoltzTraP2 26.3.1", "known_error": "We have no test on magnets, whose masses depend strongly on the functional."}, "notes": ["A carrier's mass is the harmonic mean over directions.", "The distance to the next band is the least at one k-point, among the states within 0.1 eV of the edge.", "Spin–orbit coupling on its heavy atoms can change the masses markedly.", "The moments are held in their order, which a real crystal may have lost at 300 K. Another order, even of nearly the same energy, can halve or double a heavy mass.", "The remaining notes are on the crystal's structure and ground state.", "The gap in r²SCAN+rVV10 is typically 20 to 30% too narrow, by our tests.", "r²SCAN+rVV10 can choose the wrong magnetic order, or give one to a crystal that really has none."], "caution": "Some of these results are doubtful; see the notes after them.", "structure": {"cell": {"a": 3.979, "b": 13.916, "c": 10.596}, "sites": [["Tl", "4c", 0, 0.2548, 0.25], ["Gd", "4a", 0, 0, 0], ["Zn", "4c", 0, 0.5404, 0.25], ["S", "4c", 0, 0.9403, 0.25], ["S", "8f", 0, 0.3722, 0.5658]], "relaxed_in": "r²SCAN+rVV10", "starting_structure": "a calculated one from the Open Quantum Materials Database"}, "values": {"electron_mass_mₑ": 2.2, "electron_masses_by_direction_mₑ": {"along a": 1.4, "along b": 3.0, "along c": 3.1}, "electron_density_of_states_mass_mₑ": 2.9, "effective_density_of_conduction_states_at_300_K_per_cm3": 1.3e+20, "distance_to_the_next_conduction_band_of_its_spin_eV": 0.0, "hole_mass_mₑ": 1.0, "hole_masses_by_direction_mₑ": {"along c": 0.78, "along a": 0.84, "along b": 1.9}, "hole_density_of_states_mass_mₑ": 1.4, "effective_density_of_valence_states_at_300_K_per_cm3": 4.3e+19, "distance_to_the_next_valence_band_of_its_spin_eV": 0.45}, "ground_state": {"method": "r²SCAN+rVV10", "program": "dft", "energy_above_hull_meV_per_atom": 51, "magnetic_order": "antiferromagnetic"}, "notes_on_the_results": {"notes": ["HSE06 puts a band edge in another valley, so the masses may differ from these.", "The magnetic cell is twice as large as the crystal's primitive cell. That folds the bands, so the next band can be the same one, brought from another wavevector."]}, "run_times": {"this_property": ["r²SCAN+rVV10 single point with band energies, 8 runs (24 atoms, 72 k-points, spin-polarised): from 24 s (bands at 1 k-point) to 3.2 min (bands at 160 k-points) on 16 vCPUs (Intel Xeon), summing to 11 min.", "BoltzTraP2, band interpolation and Boltzmann transport (24 atoms, 42 bands, 491 irreducible k-points): 19 s on 4 vCPUs (Intel Xeon).", "Together these used 3.0 vCPU-hours."]}}